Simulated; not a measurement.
{"formula": "SrMgSn", "space_group": "Pnma", "property": "Bader charges", "method": {"name": "r²SCAN, with Bader's analysis of the density", "program": "our DFT code", "known_error": "In our tests on over 100 crystals, our DFT code's and VASP's mean charges of an element differed by 0.01 e in the median, and by about 0.3 e at most, in perchlorates, where our DFT code's match a calculation with all the electrons."}, "notes": ["A Bader charge is not an oxidation state: in a salt it's usually smaller, and in an alloy it also counts how the atoms share the space.", "Our own script averages the atoms' charges, and gives any maximum of the density on a bond between two like atoms of a non-metal or metalloid to those atoms.", "Electrons between the atoms, as in an electride, count as an atom's unless the density has a maximum there.", "The values leave out spin–orbit coupling."], "caution": "The crystal's structure or ground state is in some doubt; see the notes after the results.", "structure": {"cell": {"a": 8.207, "b": 4.887, "c": 8.863}, "sites": [["Sr", "4c", 0.011, 0.25, 0.1892], ["Mg", "4c", 0.1469, 0.25, 0.5674], ["Sn", "4c", 0.2788, 0.25, 0.8929]], "relaxed_in": "r²SCAN", "starting_structure": "a measured one from the Crystallography Open Database"}, "values": {"mean_charges_e": {"Sr": 1.33, "Mg": 1.39, "Sn": -2.72}, "mean_basin_volumes_Å3": {"Sr": 21.8, "Mg": 9.4, "Sn": 57.7}}, "ground_state": {"method": "r²SCAN", "program": "our DFT code", "energy_above_hull_meV_per_atom": 0, "magnetic_order": "none"}, "notes_on_the_results": {"notes": ["The remaining notes are on the crystal's structure and ground state.", "The ground state's bands, in r²SCAN, touch or overlap only slightly, and that functional can close a real gap."]}, "run_times": {"this_property": ["Our DFT code, r²SCAN single point with Bader charges (12 atoms, 108 k-points): 15 s on 4 vCPUs (AMD EPYC)."]}}